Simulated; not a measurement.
{"formula": "C14H8Cl5O3PS", "space_group": "P-1", "property": "refractive index and optical absorption", "method": {"name": "r²SCAN+rVV10 by independent particles, moved to HSE06's gap, without excitons, local fields, phonons or spin–orbit coupling", "program": "dft", "known_error": "In our tests on three crystals of molecules or rare-gas atoms the refractive index was 6 to 9% too high, partly because their relaxed cells are denser than the measured ones."}, "notes": ["Local fields, which are strong in a molecule or a molecular ion, would lower the index most along its bonds, and can halve the birefringence, though they hardly changed a carbonate's.", "The onsets rest on HSE06's gap, which is too narrow in such crystals, and leave out excitons, which lower a real edge and so take back much of that error, or reverse it. In our two tests, that gap lay 0.3 and 0.4 eV above the measured edge of absorption.", "Coordinates of k are in the reciprocal axes of the conventional cell.", "The remaining notes are on the crystal's structure and ground state.", "In a crystal of molecules, the gap in r²SCAN+rVV10 was typically 35 to 45% narrower than by G₀W₀ in our tests."], "structure": {"cell": {"a": 9.259, "b": 10.436, "c": 10.402, "alpha": 100.77, "beta": 100.2, "gamma": 113.4}, "sites": [["C", "2i", 0.0233, 0.412, 0.3581], ["C", "2i", 0.0574, 0.1945, 0.3255], ["C", "2i", 0.0748, 0.8749, 0.7908], ["C", "2i", 0.1076, 0.3365, 0.4007], ["C", "2i", 0.1088, 0.6559, 0.7584], ["C", "2i", 0.1263, 0.0292, 0.8692], ["C", "2i", 0.1572, 0.7974, 0.8343], ["C", "2i", 0.1882, 0.6988, 0.2063], ["C", "2i", 0.2331, 0.8014, 0.3303], ["C", "2i", 0.2635, 0.1451, 0.8293], ["C", "2i", 0.2574, 0.6025, 0.1957], ["C", "2i", 0.3433, 0.8094, 0.4443], ["C", "2i", 0.3694, 0.611, 0.3091], ["C", "2i", 0.4125, 0.713, 0.4334], ["H", "2i", 0.0621, 0.5242, 0.413], ["H", "2i", 0.0997, 0.6936, 0.1194], ["H", "2i", 0.1769, 0.0458, 0.9774], ["H", "2i", 0.2126, 0.387, 0.4899], ["H", "2i", 0.2245, 0.5217, 0.0998], ["H", "2i", 0.2589, 0.8482, 0.9259], ["H", "2i", 0.3749, 0.89, 0.5402], ["H", "2i", 0.4988, 0.7172, 0.5212], ["P", "2i", 0.1735, 0.0103, 0.2625], ["O", "2i", 0.0106, 0.9363, 0.1394], ["O", "2i", 0.1434, 0.1211, 0.3702], ["O", "2i", 0.1618, 0.8963, 0.3463], ["S", "2i", 0.3676, 0.0881, 0.205], ["Cl", "2i", 0.2021, 0.1413, 0.6571], ["Cl", "2i", 0.214, 0.5607, 0.8097], ["Cl", "2i", 0.3188, 0.3199, 0.9393], ["Cl", "2i", 0.4364, 0.1081, 0.8536], ["Cl", "2i", 0.4543, 0.4896, 0.2963]], "relaxed_in": "r²SCAN+rVV10", "starting_structure": "a measured one from the Crystallography Open Database"}, "values": {"refractive_index_at_long_wavelengths": 1.77, "electronic_permittivity": 3.14, "refractive_index_at_589_nm": 1.81, "refractive_index_at_589_nm_by_polarisation": {"at 45° from c": 1.64, "at 46° from c": 1.83, "at 28° from b": 1.96}, "birefringence_at_long_wavelengths": 0.289, "birefringence_at_589_nm": 0.32, "abbe_number": 28, "onset_of_direct_absorption_at_1_per_μm_eV": 4.57, "onset_above_band_gap_eV": 0.03, "onset_of_direct_absorption_at_10_per_μm_eV": 4.79, "direct_absorption_at_589_nm_per_μm": 0, "efficiency_of_an_ideal_solar_cell_0.5_μm_thick_by_direct_absorption_percent": 0.0}, "ground_state": {"method": "r²SCAN+rVV10", "program": "dft", "energy_above_hull_meV_per_atom": 263, "magnetic_order": "none"}, "notes_on_the_results": {"notes": ["Every transition is moved up by 0.87 eV, which makes the least direct gap 4.56 eV, as in HSE06. The band gap in HSE06 is 4.54 eV, and without phonons nothing is absorbed between the two.", "The transition across r²SCAN+rVV10's least direct gap, at a point near k = (0.02, 0.08, −0.45), is weak: its Kane energy 2|p|²/m is 0.33 eV, as a mean over polarisations. That is summed over the 2 transitions within about 0.03 eV of the lowest. The first transition at that point whose mean Kane energy is 1 eV or more lies 0.93 eV higher.", "Some polarisation reaches 1 per μm at 4.56 eV, and at 5.09 eV all of them do, a spread of 0.52 eV. The first polarisation lies at 60° from a and the last at 48° from c, 65° apart.", "Up to 12 eV, the mean ε₂, smoothed by 0.1 eV, has peaks of 4.8 at 5.6 eV, 3.4 at 6.4 eV, 1.5 at 7.8 eV and 1.8 at 9.1 eV.", "The remaining notes are on the crystal's structure and ground state.", "Its volume ends 6% smaller than in the measured structure from which it began. The calculation leaves out thermal and zero-point expansion."]}, "run_times": {"this_property": ["HSE06 single point with band energies (64 atoms, 8 k-points, bands at 6 k-points): 41 s on 32 vCPUs (AMD EPYC).", "r²SCAN+rVV10 single point with independent-particle optics (64 atoms, 3×3×3 k-mesh, 315 bands, k·p interpolation between the k-points): 71 s on 16 vCPUs (AMD EPYC).", "r²SCAN+rVV10 single point with independent-particle optics (64 atoms, 3×3×3 k-mesh, 1 k-point for the optics, 108 empty bands): 43 s on 16 vCPUs (AMD EPYC).", "Together these used 52 vCPU-minutes."]}}